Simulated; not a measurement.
{"formula": "Ca2PtAl3", "space_group": "P6_3/mmc", "property": "optical response and colour of a metal", "method": {"name": "r²SCAN", "program": "dft", "known_error": "In our tests on 21 metals, its reflectance near 633 nm missed the measured one by 4 percentage points in the median, but by 19 to 28 in copper, TiN and AuAl₂, and in an earlier test by 38 in VN."}, "notes": ["The spectrum is that of independent particles, without local fields or spin–orbit coupling. The free electrons' damping isn't calculated, but taken as 0.1 eV. The transitions between bands are smeared by 0.1 eV, and their lifetimes, which would smooth peaks and dips, are left out.", "A reflectance is a flat surface's at normal incidence, and the colour is that of its mirror reflection in daylight. They and ε are means over polarisations. The film is free-standing and has that mean ε, and the sunlight is AM1.5G. The sphere is far smaller than the wavelength, and a value for a range is a mean over photon energy. The dip is the lowest clear local minimum from 390 to 750 nm, and its place is only rough.", "The lowest plasmon is taken as the first energy at which ε₁ rises through zero with an ε₂ under 2, or under 5 if that zero is sharp. The strongest peak of energy loss can lie far higher. Over 8 eV ε₁ often grazes zero, so the plasmon can be many eV wide, and another zero could have counted. Its energy hasn't been tested against measurement."], "structure": {"cell": {"a": 5.591, "c": 8.748}, "sites": [["Ca", "4f", "1/3", "2/3", 0.0569], ["Pt", "2a", 0, 0, 0], ["Al", "6h", 0.8376, 0.6752, 0.25]], "relaxed_in": "r²SCAN", "starting_structure": "a calculated one from the Alexandria database"}, "values": {"unscreened_plasma_energy_of_free_electrons_eV": 3.53, "least_unscreened_plasma_energy_over_polarisations_eV": 3.25, "polarisation_of_plasmon_and_onset": "across c", "lowest_plasmon_eV": 13.94, "interband_onset_eV": null, "reflectance_percent": {"450 nm": 56, "550 nm": 51, "633 nm": 55, "650 nm": 55}, "permittivity_at_633_nm": {"ε1": -1.9, "ε2": 21}, "dip_in_reflectance": {"wavelength_nm": 520, "reflectance_percent": 50}, "interband_ε2": {"0.5 eV": 19, "0.75 eV": 19, "1 eV": 26, "1.25 eV": 27, "1.5 eV": 27, "2 eV": 20, "3 eV": 13, "5 eV": 6.4}, "plasmonic_quality_−ε1/ε2_at_633_nm": 0.09, "colour_CIELAB": {"L*": 78, "a*": 4, "b*": -3, "C*": 5}, "sunlight_absorbed_by_an_opaque_piece_percent": 45, "daylight_through_a_10_nm_film_percent": 25, "width_of_hyperbolic_range_eV": 0.0, "absorption_of_a_small_sphere_in_water_um2_per_um3": {"400 to 700 nm": 15, "700 to 1350 nm": 4.8}, "mean_interband_ε2_from_800_to_2500_nm": 24}, "ground_state": {"method": "r²SCAN", "program": "dft", "energy_above_hull_meV_per_atom": 0, "magnetic_order": "none"}, "notes_on_the_results": {"notes": ["The free electrons' plasma energy is 3.53 eV (3.7 across c and 3.2 along c). The plasmon is given for light polarised across c, where the crystal conducts best. That polarisation's ε₁ first rises through zero at 0.73 eV, but with an ε₂ of 21 that is too damped to count as a plasmon. The lowest zero that is sharp, or has little loss, is the plasmon at 13.94 eV.", "Up to 8 eV, the mean ε₂ of the transitions between bands has a local peak of 28 at 1.2 eV. For light polarised across c, the ε₂ of the transitions between bands is already over 1 at 0.3 eV, the lowest energy that is looked at, so no onset is given. A clear window, in which it stays under 1 just above the plasmon, is looked for only where the plasmon lies under 5 eV.", "At 633 nm, by axis, ε is −3.7 + 25i across c and 1.7 + 14i along c. Depending on the polarisation, it reflects 60% across c and 46% along c, a contrast of 15 points by the unrounded values.", "The absorption of a small sphere of it in water has no strong, clear peak between 0.5 and 5 eV, but rises to 72 μm² per μm³ by 5 eV. The sphere's plasmon needs ε₁ near −3.5 and a small ε₂.", "From 1.87 eV to 2.73 eV, ε₁ is negative for one polarisation and positive for another, and that is the widest of several such stretches. But to count as hyperbolic it has to be larger in size than ε₂ in both, and no such range is 0.05 eV wide. Within that stretch it comes nearest at 2.12 eV, where ε is −5.3 + 19i across c and 4.3 + 14i along c."]}, "run_times": {"this_property": ["r²SCAN single point with independent-particle optics (12 atoms, 320 k-points, 99 empty bands): 30 min on 4 vCPUs (AMD EPYC)."]}}